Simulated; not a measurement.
{"formula": "Ba2BiNbO6", "space_group": "R-3", "property": "large polarons", "method": {"name": "r²SCAN, by Fröhlich's model and Feynman's solution of it, from the band masses, the Born charges and the vibrations at Γ", "program": "dft", "known_error": "In our tests on six simple semiconductors and halides, the electrons' coupling lay within 20% of the value that follows from measurements in five (listed by Devreese, arXiv:cond-mat/0004497) and was half of it in CuCl (whose measured phonon we took from memory), and holes, edges of d or f bands and compounds of Pb, Bi or Po weren't tested."}, "notes": ["Spin–orbit coupling is left out. Where an edge is made of the levels of Bi, other than s levels, it can change that carrier's mass severalfold, and the other values change with the mass.", "Masses are in electron masses, at the polar phonons' energy from each band edge, and α is the Fröhlich coupling. The model leaves out short-range forces, which can trap a carrier whatever its α.", "Here k is in the reciprocal vectors of the cell that is given.", "The remaining notes are on the crystal's structure and ground state.", "With spin–orbit coupling a gap in r²SCAN is usually too narrow, so it needn't be nearer the real one than the gap without."], "caution": "Some of these results are doubtful; see the notes after them.", "structure": {"cell": {"a": 6.095, "c": 14.709}, "sites": [["Ba", "6c", 0, 0, 0.2512], ["Bi", "3a", 0, 0, 0], ["Nb", "3b", 0, 0, 0.5], ["O", "18f", 0.0297, 0.4612, 0.2446]], "relaxed_in": "r²SCAN", "starting_structure": "a calculated one from the Materials Project"}, "values": {"electron_frohlich_coupling": 2.06, "electron_polaron_binding_meV": 146, "electron_polaron_mass_m_e": 0.92, "hole_frohlich_coupling": null, "hole_polaron_binding_meV": null, "hole_polaron_mass_m_e": null, "mean_longitudinal_polar_phonon_meV": 69}, "ground_state": {"method": "r²SCAN", "program": "dft", "energy_above_hull_meV_per_atom": 22, "magnetic_order": "none"}, "notes_on_the_results": {"notes": ["ε∞ is 5.46 and ε₀ is too large to be sure of, and 1/ε∞ − 1/ε₀, as a mean over directions, is 0.181. The longitudinal polar modes that screen most lie between 30 and 80 meV.", "Electrons, at the zone-boundary point k = (0.5, 0, 0.5): the conductivity mass is 0.59, and α uses ⟨√m⟩² = 0.64. Summed over the polar modes, α is 2.06, and with a mean phonon of 69 meV the length √(ħ/2mω) is 9.3 Å. The polaron is bound by 146 meV, and its mass is 0.92. By direction and band, the masses run from about 0.36 to 1.2 or more, so one mass stands for them only roughly.", "Holes, at the zone-boundary point k = (0, 0, 1.5): the conductivity mass is 0.40, and α uses ⟨√m⟩² = 0.42. Summed over the polar modes, α is 1.68, and with a mean phonon of 69 meV the length √(ħ/2mω) is 11.4 Å. The polaron is bound by 118 meV, and its mass is 0.56. None of these numbers for the holes counts as a value, since in r²SCAN another valley at the zone-boundary point k = (0.5, 0, 0.5), or a flat stretch of the band, lies within 0.05 eV of their edge, and the model leaves that out.", "The lowest vibration at Γ, at 22 cm⁻¹, is too near zero to tell whether the crystal would distort.", "The remaining notes are on the crystal's structure and ground state.", "Without spin–orbit coupling, a wide gap in r²SCAN of an oxide of Bi is typically within about 10% of the measured edge of absorption."]}, "run_times": {"this_property": ["r²SCAN DFPT Γ-point phonons, permittivity and Born charges with their ground state (10 atoms, 98 k-points, further k-points of its own for the field's response): 36 s on 4 vCPUs (AMD EPYC 9R45).", "r²SCAN DFPT Γ-point phonons with their ground state (10 atoms, 7×7×7 k-mesh): 2.6 min on 4 vCPUs (Intel Xeon 6975P-C).", "r²SCAN single point with band energies (10 atoms, 4×4×4 k-mesh, bands at 189 k-points): 13 s on 16 vCPUs (Intel Xeon).", "r²SCAN single point with band energies, 3 runs (10 atoms, 4×4×4 k-mesh): from 9 s (bands at 22 k-points) to 21 s (bands at 77 k-points) on 4 vCPUs (Intel Xeon), summing to 43 s.", "Together these used 19 vCPU-minutes."]}}